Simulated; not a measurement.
{"formula": "K2MoBrCl6", "space_group": "P1", "property": "refractive index and optical absorption", "method": {"name": "r²SCAN+U+rVV10 by independent particles, moved to HSE06's gap, without excitons, local fields, phonons or spin–orbit coupling", "program": "dft", "known_error": "We have no test on magnets, and in our tests on 54 other crystals with direct gaps over 1.2 eV, it missed the refractive index measured below the gap by 3% on average."}, "notes": ["In a magnet one shift for all transitions is crude, and those within an ion's own shell, which colour many such crystals, are missing.", "The onsets share the error of HSE06's gap. In our one test on a magnet of a 4d or 5d metal HSE06's gap was about 2 eV wider than the measured one, and in 44 magnetic insulators of 3d metals it missed by 0.7 eV on average.", "Coordinates of k are in the reciprocal axes of the conventional cell.", "The remaining notes are on the crystal's structure and ground state.", "r²SCAN+U+rVV10 can choose the wrong magnetic order, or give one to a crystal that really has none."], "caution": "Some of these results are doubtful; see the notes after them.", "values": {"refractive_index_at_long_wavelengths": 1.95, "electronic_permittivity": 3.79, "refractive_index_at_589_nm": 2.06, "refractive_index_at_589_nm_by_polarisation": {"at 7° from a": 1.89, "at 29° from b": 1.98, "nearly perpendicular to the ab plane": 2.29}, "birefringence_at_long_wavelengths": 0.33, "birefringence_at_589_nm": 0.399, "abbe_number": null, "onset_of_direct_absorption_at_1_per_μm_eV": 1.42, "onset_above_band_gap_eV": 0.09, "onset_of_direct_absorption_at_10_per_μm_eV": 2.3, "direct_absorption_at_589_nm_per_μm": 7.3, "efficiency_of_an_ideal_solar_cell_0.5_μm_thick_by_direct_absorption_percent": 30.3}, "structure": {"cell": {"a": 6.809, "b": 6.622, "c": 8.53, "alpha": 65.76, "beta": 69.53, "gamma": 68.29}, "sites": [["K", "1a", 0, 0, 0], ["K", "1a", 0.374, 0.4649, 0.596], ["Mo", "1a", 0.6087, 0.583, 0.0815], ["Br", "1a", 0.9024, 0.3595, 0.6135], ["Cl", "1a", -0.0152, 0.5684, 0.9217], ["Cl", "1a", 0.237, 0.5856, 0.2487], ["Cl", "1a", 0.4927, 0.9255, 0.8475], ["Cl", "1a", 0.5721, 0.3752, 0.926], ["Cl", "1a", 0.6064, 0.8025, 0.2396], ["Cl", "1a", 0.7299, 0.2361, 0.2977]], "relaxed_in": "r²SCAN+U+rVV10 (U = 2.7 eV on Mo)", "starting_structure": "a calculated one from the Alexandria database"}, "ground_state": {"method": "r²SCAN+U+rVV10", "program": "dft", "energy_above_hull_meV_per_atom": 147, "magnetic_order": "ferrimagnetic", "kind_of_order_is_decided_in_this_method": false}, "notes_on_the_results": {"notes": ["Every transition is moved up by 0.44 eV, which makes the least direct gap 1.39 eV, as in HSE06. The band gap in HSE06 is 1.33 eV, and without phonons nothing is absorbed between the two.", "The transition across r²SCAN+U+rVV10's least direct gap, at the zone-boundary point k = (0.5, 0.5, 0.5), is weak: its Kane energy 2|p|²/m is 0.09 eV, as a mean over polarisations. No transition at that point up to 3.0 eV higher has a mean Kane energy of 1 eV.", "Some polarisation reaches 1 per μm at 1.39 eV, and at 1.99 eV all of them do, a spread of 0.59 eV. The first polarisation lies at 40° from c and the last at 58° from b, 83° apart.", "Up to 8 eV, the mean ε₂, smoothed by 0.1 eV, has 7 peaks, of which the lowest in energy and the most prominent are 1.5 at 1.7 eV, 2.0 at 2.5 eV, 2.1 at 6.0 eV and 2.4 at 6.9 eV.", "Light of 589 nm lies above the direct gap, so the index there is the real part of a complex one, which we haven't tested and which can change fast with the wavelength. The mean index rises by 0.0435 from 656 to 486 nm, for an Abbe number of 24.3, which doesn't count, since the crystal absorbs at or near those wavelengths.", "Sunlight (AM1.5G) offers 35.2 mA/cm² above the band gap of 1.33 eV, of which a film 500 nm thick on a mirror, with no reflection at its front, absorbs 31.8 by direct transitions. With only the radiative loss of a perfect absorber with that gap, a film's efficiency would be 30.3%.", "The remaining notes are on the crystal's structure and ground state.", "The crystal's relaxation moved far from the starting structure.", "Started from a learned potential's guess instead, DFT relaxes the crystal into another form, with space group P1 and 29.77 Å³ per atom, which is 4 meV per atom lower.", "The magnetic order is undecided, since the lowest states are too close to rank with confidence.", "The gap in r²SCAN+U+rVV10 may be too narrow, but a U on Mo or W can also open a gap in a crystal that is really a metal."]}, "run_times": {"this_property": ["HSE06 single point with band energies, 2 runs (10 atoms, 36 k-points, bands at 8 k-points, spin-polarised): 50 s to 2.4 min each on 16 vCPUs.", "PBEsol+U single point, 2 runs (10 atoms, 12 k-points, spin-polarised): 5 to 6 s each on 4 vCPUs (AMD EPYC).", "PBEsol+U search for the lowest filling of the orbitals (10 atoms, 12 k-points, spin-polarised, light settings): 20 s on 4 vCPUs (AMD EPYC).", "r²SCAN+U+rVV10 single point with independent-particle optics (10 atoms, 144 k-points, 72-point k-mesh for the optics, 102 bands, k·p interpolation between the k-points, spin-polarised): 36 s on 16 vCPUs (AMD EPYC).", "r²SCAN+U+rVV10 single point with independent-particle optics (10 atoms, 144 k-points, 1 k-point for the optics, 22 empty bands, spin-polarised): 65 s on 16 vCPUs (AMD EPYC).", "Together these used 80 vCPU-minutes."]}}